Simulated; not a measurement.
{"formula": "K2CoPt2S4", "space_group": "C2/m", "property": "band gap", "method": {"name": "HSE06, without phonons or spin–orbit coupling, but for the values that name the coupling", "program": "dft", "known_error": "In our tests on 44 magnetic insulators of 3d metals, HSE06 missed the measured gap, mostly an edge of absorption, by 0.7 eV on average, and was usually too wide."}, "notes": ["Whether the gap is direct is judged in the zone of the magnetic cell, which is twice as large as the crystal's primitive cell and folds its bands.", "HSE06 can open a false gap in a magnetic chalcogenide, pnictide or intermetallic compound of V, Cr, Fe, Co or Ni that is really a metal, or make a real gap far too wide: in one of our tests three times the measured one.", "That is with the moments along c, and is only an estimate, since a magnet's band edges may be other states in the two methods.", "The remaining notes are on the crystal's structure and ground state.", "r²SCAN's large moments can open a gap in a chalcogenide or pnictide of Fe, Co or Ni that is really a metal, as FeSe is, though a real gap may also be over twice as wide.", "r²SCAN can choose the wrong magnetic order, or give one to a crystal that really has none."], "caution": "The crystal's structure or ground state is in some doubt; see the notes after the results.", "structure": {"cell": {"a": 6.525, "b": 13.071, "c": 5.689, "beta": 120.36}, "sites": [["K", "4g", 0, 0.3433, 0], ["Co", "2a", 0, 0, 0], ["Pt", "2c", 0, 0, 0.5], ["Pt", "2d", 0, 0.5, 0.5], ["S", "8j", 0.1782, 0.1143, 0.3356]], "relaxed_in": "r²SCAN", "starting_structure": "a calculated one, made by putting other elements into a structure from the Materials Project or the Crystallography Open Database and relaxing it with the learned potential PET-OMat"}, "values": {"band_gap_eV": 1.93, "gap_type": "indirect", "least_direct_gap_eV": 2.13, "band_gap_with_spin_orbit_eV": 1.9}, "ground_state": {"method": "r²SCAN", "program": "dft", "energy_above_hull_meV_per_atom": 38, "band_gap_eV": 0.85, "band_gap_with_spin_orbit_eV": 0.83, "magnetic_order": "antiferromagnetic", "kind_of_order_is_decided_in_this_method": false}, "notes_on_the_results": {"notes": ["The gap with spin–orbit coupling is HSE06's, less the 0.03 eV that the coupling takes from the gap in r²SCAN on this structure.", "The remaining notes are on the crystal's structure and ground state.", "The crystal's relaxation began in space group Fmmm with 9 atoms in the primitive cell, and didn't keep that symmetry.", "The magnetic order is undecided, since the lowest states are too close to rank with confidence.", "The gap depends on the order: in r²SCAN and on the same k-points, another state, with a net moment of 1.0 μB per formula unit, has a gap that is 0.17 eV narrower."]}, "run_times": {"this_property": ["HSE06 single point with band energies (18 atoms, 24 k-points, bands at 7 k-points, spin-polarised): 93 s on 16 vCPUs (AMD EPYC)."]}}